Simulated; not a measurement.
{"formula": "C30H20Co2N6O8", "space_group": "P-1", "property": "orbital make-up of the electronic states", "method": {"name": "r²SCAN+rVV10, with Löwdin's projections of the states", "program": "our DFT code", "known_error": "In our tests on 61 crystals, our DFT code and VASP agreed within 0.05 eV on a centre and 1 point on a share nine times in ten, but another choice of orbitals often changes a share by 10 to 60% of itself, and typically moves a centre by 0.1 eV, or by 0.3 for an early metal's d and 0.7 for a metal's p."}, "notes": ["Our DFT code projects the states on free atoms' orbitals, made orthogonal by Löwdin's method, and our own script averages over energy, so counts and shares are approximate.", "A shell's centre is the mean energy of the middle 80% of its filled states, over all its element's atoms, and its marks are the means around their 10% and 90% points. Its count includes its share of the bonds, so a formally empty shell has one too.", "Energies are from the valence-band top, and states are counted down to −12 eV. A shell may have gaps between its marks, so its centre is a mean and needn't be a level. Weight in a distant band can pull a mark far out, and the centre too.", "The shares of the highest filled and the lowest empty state are means over any states that are degenerate with them. Those within 0.3 eV can differ, since a flatter band nearby can outweigh that state.", "The rest of the states lies in shells that aren't named, such as most elements' outer s, or in no orbital, as between the atoms. Most metals' empty p shells aren't projected on, so their neighbours' counts and shares take in part of that weight.", "The remaining notes are on the crystal's structure and ground state.", "Without a U, the gap in r²SCAN+rVV10 of a compound with moments on an open d shell can be several times too narrow.", "r²SCAN+rVV10 can choose the wrong magnetic order, or give one to a crystal that really has none."], "caution": "Some of these results are doubtful; see the notes after them.", "structure": {"cell": {"a": 8.927, "b": 8.988, "c": 9.386, "alpha": 100.98, "beta": 109.62, "gamma": 107.91}, "sites": [["Co", "2i", 0.1703, 0.3242, 0.04], ["C", "2i", 0.0621, 0.0125, 0.0859], ["C", "2i", 0.102, 0.5733, 0.8846], ["C", "2i", 0.1757, 0.0257, 0.6856], ["C", "2i", 0.204, 0.9244, 0.5755], ["C", "2i", 0.2286, 0.7432, 0.9028], ["C", "2i", 0.2642, 0.3719, 0.522], ["C", "2i", 0.2937, 0.5015, 0.6491], ["C", "2i", 0.3177, 0.1256, 0.8314], ["C", "2i", 0.3692, 0.923, 0.6087], ["C", "2i", 0.3939, 0.3152, 0.5295], ["C", "2i", 0.4473, 0.603, 0.3386], ["C", "2i", 0.4545, 0.5734, 0.7811], ["C", "2i", 0.4816, 0.1194, 0.8647], ["C", "2i", 0.4887, 0.9803, 0.2464], ["C", "2i", 0.4937, 0.2975, 0.0702], ["O", "2i", 0.0516, 0.4438, 0.1462], ["O", "2i", 0.0516, 0.8849, 0.1255], ["O", "2i", 0.1611, 0.4644, 0.8944], ["O", "2i", 0.165, 0.1581, 0.172], ["N", "2i", 0.3304, 0.238, 0.961], ["N", "2i", 0.4099, 0.7723, 0.9817], ["N", "2i", 0.4164, 0.4761, 0.2171], ["H", "2i", 0.0492, 0.0278, 0.6621], ["H", "2i", 0.0982, 0.8449, 0.4603], ["H", "2i", 0.1417, 0.3151, 0.4165], ["H", "2i", 0.1926, 0.5446, 0.6451], ["H", "2i", 0.2001, 0.7587, 0.7852], ["H", "2i", 0.2062, 0.838, 0.9731], ["H", "2i", 0.3373, 0.6352, 0.3272], ["H", "2i", 0.3714, 0.213, 0.4317], ["H", "2i", 0.3617, 0.9814, 0.224], ["H", "2i", 0.3863, 0.8454, 0.5174]], "relaxed_in": "r²SCAN+rVV10", "starting_structure": "a measured one from the Crystallography Open Database"}, "values": {"filled_shells": {"Co 3d": {"electrons_per_atom": 7.2, "centre_eV": -1.93, "lower_mark_eV": -5.0, "upper_mark_eV": -0.1}, "C 2p": {"electrons_per_atom": 2.5, "centre_eV": -6.18, "lower_mark_eV": -10.0, "upper_mark_eV": -2.4}, "O 2p": {"electrons_per_atom": 4.7, "centre_eV": -4.73, "lower_mark_eV": -8.5, "upper_mark_eV": -2.0}, "N 2p": {"electrons_per_atom": 3.3, "centre_eV": -5.91, "lower_mark_eV": -10.3, "upper_mark_eV": -2.3}, "H 1s": {"electrons_per_atom": 0.7, "centre_eV": -6.92, "lower_mark_eV": -10.1, "upper_mark_eV": -4.5}}, "shares_within_0.3_eV_of_the_valence_band_top_percent": {"Co 3d": 85, "O 2p": 9, "C 2p": 4, "N 2p": 1, "the rest": 1}, "shares_within_0.3_eV_of_the_conduction_band_bottom_percent": {"C 2p": 47, "Co 3d": 30, "N 2p": 18, "O 2p": 2, "the rest": 3}, "shares_of_the_highest_filled_state_percent": {"Co 3d": 81, "O 2p": 11, "C 2p": 6, "N 2p": 2, "the rest": 1}, "shares_of_the_lowest_empty_state_percent": {"C 2p": 61, "N 2p": 23, "Co 3d": 12, "O 2p": 1, "H 1s": 1, "the rest": 3}}, "ground_state": {"method": "r²SCAN+rVV10", "program": "our DFT code", "energy_above_hull_meV_per_atom": 195, "magnetic_order": "antiferromagnetic"}, "notes_on_the_results": {"notes": ["What a shell has below the lowest energy that is counted, as in the 2s bands of N, O and F, is left out, so its count can be short. That limit may run through a band here, so the marks and centres of C 2p, N 2p and H 1s may depend on it."]}, "run_times": {"this_property": ["Our DFT code, r²SCAN+rVV10 single point with density of states (66 atoms, 36 k-points, 392-point k-mesh for the density of states, spin-polarised): 18 min on 16 vCPUs (AMD EPYC)."]}}